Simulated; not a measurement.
{"title": "The residual resistivity of Al5W (space group P6_322) with a long-range order of 0.74", "composition, at.%": {"Al": 83.3, "W": 16.7}, "the perfect crystal": "Al5W (space group P6_322), P6_322 (182)", "series": ["The residual resistivity of Al5W (space group P6_322) as it loses its order", "The residual resistivity of aluminides with a long-range order of about 0.75"], "method": "The Kubo–Greenwood formula, summed by our own script on the levels and velocities of plane-wave PAW DFT in VASP 6.6.1, in r²SCAN, PBEsol and LDA, all on structures that PBEsol relaxed at 400 eV on 2×2×2 k-points. Each method has one self-consistent run on each cell, on 8 other inequivalent k-points, at 400 eV, with a Gaussian smearing of 0.1 eV and the PBE PAW datasets Al and W. The runs have no spin, and no moments were tried. A periodic cell conducts perfectly by itself, so each one's conductivity, as a mean over directions, was summed with an added scattering rate η of 0.1 to 0.5 eV (a Lorentzian's half width), and fitted to 1/(ρ + aη) + cη. The result is the cells' mean ρ, and the extrapolation is our own. The atoms are at rest, so it leaves out phonons, as well as grain boundaries, surfaces, spin–orbit coupling and localisation beyond the cell.", "structures found by": "Three supercells of different shapes each had 160 Al and 32 W sites. In each, 7 random atoms of each element swapped places. The long-range order is 1 less the shares of each element's sites that hold the other, so that 0 is random. Each cell was shaken and relaxed on the learned potential PET-MAD, and PBEsol then relaxed its atoms and its cell. The disorder is frozen in, and wasn't annealed. We didn't calculate whether the crystal would hold so much, or would hold it in this form, so a real film may instead have other defects, clusters or a second phase.", "our tests": "We compared about 680 of our results with about 3 defects for each 100 sites, in PBEsol, with the dilute limit by another method and program, which they needn't match exactly. In hosts with ample carriers, about 530 defects with no spin gave a median of 0.99 times that limit, with four fifths between 0.78 and 1.22 times, and all between 0.3 and 2.5. Another 70 weak scatterers, whose limit is under 5 µΩ·cm, gave 0.8 to 2.3 times, and 34 that were run with spin 0.2 to 1.9. In semimetals and other hosts with few carriers, 46 gave 0.1 to 3.3 times. That leaves out the cases that we call unresolved and ten whose guests lay in another place, and no larger amount was compared. The functionals share these errors, so their spread is no bound on them.", "lab check": "This method narrowly passed its lab check on crystals. r²SCAN (or PBEsol, for three with moments) was off by a factor of 1.32 on average, where our limit for passing is 1.35, against the measured residual resistivities of 21 crystals with 2 to 26% of vacancies or solutes. It gave 0.6 to 1.3 times the measured value, but 3.5 times for one nitride whose perfect crystal is unstable. It put in the right order all ten pairs that differ only in amount, and whose measured values differ by over 20%. None had interstitials or exchanged atoms, and none was of NiAl, TiN, Ru, Mo, Rh or Ir.", "results": {"r²SCAN": {"the residual resistivity, in µΩ·cm": 178, "the same from each cell alone, µΩ·cm": [179, 189, 167], "the same from η of 0.2 to 0.6 eV, µΩ·cm": 178, "the same for the perfect crystal, which should give zero, µΩ·cm": 1.3, "states at the Fermi level, per eV and atom": 0.32, "the perfect crystal's states there": 0.16, "energy over the perfect crystal, eV per atom": 0.09}, "PBEsol": {"the residual resistivity, in µΩ·cm": 175, "the same from each cell alone, µΩ·cm": [174, 184, 166], "the same from η of 0.2 to 0.6 eV, µΩ·cm": 174, "the same for the perfect crystal, which should give zero, µΩ·cm": 1.6, "states at the Fermi level, per eV and atom": 0.34, "the perfect crystal's states there": 0.17, "energy over the perfect crystal, eV per atom": 0.082}, "LDA": {"the residual resistivity, in µΩ·cm": 175, "the same from each cell alone, µΩ·cm": [174, 183, 167], "the same from η of 0.2 to 0.6 eV, µΩ·cm": 173, "the same for the perfect crystal, which should give zero, µΩ·cm": 1.6, "states at the Fermi level, per eV and atom": 0.34, "the perfect crystal's states there": 0.17, "energy over the perfect crystal, eV per atom": 0.084}}, "the methods' range, as % of their mean": 2, "each element's rough share of the states at the Fermi level within the atoms' spheres, in r²SCAN, %": {"Al": 28, "W": 72}, "the relaxed cells, in PBEsol": {"density, g/cm³": 5.76, "the perfect crystal's density, g/cm³": 5.83, "swelling over the perfect crystal with as many sites, % by volume (unsure by 0.5 points or more)": 1.3, "the largest principal strain of any cell against the perfect crystal, at equal volumes, % (unsure by up to 2 points)": 1.9, "rms move of the atoms from their sites, Å": 0.09, "shortest and typical distance from an atom of the first element to the nearest of the second, Å": {"W–W": [2.62, 3.45], "W–Al": [2.62, 2.7], "Al–Al": [2.63, 2.72]}}, "the first cell": {"vectors, Å": [[4.861, -8.459, -9.082], [4.831, -8.34, 8.951], [-14.574, -8.42, -0.032]], "atoms, Å": [["Al", -7.3, -12.64, -2.35], ["Al", -7.35, -12.73, -6.74], ["Al", -7.29, -9.91, -2.3], ["Al", -0.02, -19.59, 2.11], ["Al", -8.13, -11.26, -4.6], ["Al", -5.68, -12.66, -4.58], ["Al", 0.72, -21.03, -0.18], ["Al", -4.03, -18.28, -0.05], ["Al", -5.7, -9.86, -4.56], ["Al", -4.86, -16.8, 6.57], ["Al", -4.9, -16.83, 2.12], ["Al", -4.85, -13.97, 6.63], ["Al", -2.5, -15.45, 2.12], ["Al", -4.05, -15.41, -0.12], ["Al", -5.66, -15.34, 4.35], ["Al", -3.24, -16.82, 4.34], ["Al", -1.63, -16.86, -0.12], ["Al", -6.46, -14.01, -0.09], ["Al", -3.23, -14.0, 4.32], ["Al", -7.23, -7.04, -2.32], ["Al", -2.36, -21.01, -2.31], ["Al", -7.33, -12.63, 2.15], ["Al", -2.33, -18.26, -2.27], ["Al", -4.83, -11.23, 2.16], ["Al", -6.48, -11.2, -0.1], ["Al", -8.11, -11.15, 4.57], ["Al", -5.7, -12.59, 4.39], ["Al", -4.07, -12.62, -0.15], ["Al", -9.07, -9.83, -0.12], ["Al", -5.67, -9.82, 4.48], ["Al", -7.28, -9.78, 2.24], ["Al", -4.81, -16.86, -2.28], ["Al", -4.8, -16.73, -6.77], ["Al", -4.86, -14.04, -2.36], ["Al", -2.44, -15.38, -6.86], ["Al", -8.94, -7.0, -0.02], ["Al", -5.82, -15.52, -4.53], ["Al", -3.19, -16.84, -4.49], ["Al", -6.55, -8.43, -0.04], ["Al", -1.61, -22.44, -0.08], ["Al", -3.28, -14.06, -4.58], ["Al", -4.79, -8.47, -2.31], ["Al", 0.0, -16.85, 2.12], ["Al", -4.78, -5.6, -2.3], ["Al", 2.48, -15.41, 2.12], ["Al", 0.81, -15.43, -0.23], ["Al", -0.8, -15.38, 4.37], ["Al", -3.18, -8.38, -4.58], ["Al", 3.22, -16.78, -0.17], ["Al", -1.61, -14.05, -0.19], ["Al", 1.7, -13.98, 4.44], ["Al", -0.04, -14.03, 2.08], ["Al", -2.42, -12.5, 6.68], ["Al", -2.48, -12.6, 2.11], ["Al", -2.43, -9.74, 6.68], ["Al", 0.0, -11.2, 2.16], ["Al", -1.6, -11.23, -0.12], ["Al", -3.23, -11.15, 4.41], ["Al", -0.75, -12.62, 4.45], ["Al", 0.79, -12.57, -0.22], ["Al", -4.06, -9.86, -0.06], ["Al", -0.76, -9.81, 4.44], ["Al", 0.03, -16.83, -2.42], ["Al", -4.8, -8.4, 2.21], ["Al", 0.03, -13.99, -2.42], ["Al", -2.47, -7.05, 2.18], ["Al", -4.12, -7.0, -0.07], ["Al", -0.83, -15.44, -4.63], ["Al", -3.17, -8.38, 4.43], ["Al", -1.69, -8.44, -0.05], ["Al", -6.46, -5.6, -0.02], ["Al", 1.63, -14.04, -4.7], ["Al", -2.42, -12.62, -2.41], ["Al", -2.45, -12.62, -6.84], ["Al", -2.42, -9.82, -2.34], ["Al", -0.01, -11.29, -6.86], ["Al", 3.2, -19.55, -0.14], ["Al", -3.26, -11.19, -4.61], ["Al", -0.78, -12.62, -4.63], ["Al", -4.07, -4.2, 0.0], ["Al", 0.69, -18.32, -0.19], ["Al", -0.81, -9.82, -4.61], ["Al", -0.06, -8.37, -2.27], ["Al", 0.06, -8.54, -6.76], ["Al", 0.02, -5.55, -2.22], ["Al", 2.41, -7.19, -6.7], ["Al", 5.65, -15.4, -0.17], ["Al", -0.78, -6.95, -4.45], ["Al", 7.99, -16.83, -0.18], ["Al", 3.2, -14.03, -0.25], ["Al", 1.6, -5.64, -4.46], ["Al", 4.83, -13.98, 2.11], ["Al", -2.42, -4.23, -2.2], ["Al", 2.38, -12.62, 2.04], ["Al", 2.46, -9.82, 6.59], ["Al", 4.79, -11.15, 2.18], ["Al", 3.29, -11.18, -0.16], ["Al", 1.63, -11.17, 4.43], ["Al", 4.03, -12.42, 4.53], ["Al", 5.62, -12.6, -0.16], ["Al", 0.84, -9.82, -0.16], ["Al", 2.4, -9.7, 2.14], ["Al", 0.02, -8.35, 6.68], ["Al", -0.07, -8.41, 2.19], ["Al", 4.86, -13.93, -2.45], ["Al", 2.42, -6.86, 2.18], ["Al", 0.85, -6.99, -0.03], ["Al", -0.84, -6.93, 4.43], ["Al", 1.66, -8.34, 4.45], ["Al", 3.25, -8.35, -0.1], ["Al", -1.63, -5.68, -0.03], ["Al", 1.55, -5.58, 4.52], ["Al", 2.47, -12.52, -2.5], ["Al", -2.43, -4.25, 2.19], ["Al", 2.48, -9.77, -2.33], ["Al", -1.56, -2.84, -0.02], ["Al", 1.63, -11.12, -4.63], ["Al", 0.75, -4.17, 0.12], ["Al", 5.66, -18.26, -0.18], ["Al", 3.97, -9.82, -4.55], ["Al", -12.09, -12.62, -2.23], ["Al", 7.26, -12.58, 2.23], ["Al", -12.06, -9.9, -2.2], ["Al", -4.94, -19.64, 2.17], ["Al", -6.48, -19.6, -0.11], ["Al", 6.38, -11.13, 4.51], ["Al", -10.51, -12.7, -4.51], ["Al", -4.07, -21.09, -0.02], ["Al", -8.92, -18.2, -0.11], ["Al", -5.77, -18.21, 4.37], ["Al", 4.79, -8.45, 6.65], ["Al", -9.71, -16.68, 2.12], ["Al", -4.91, -22.45, -2.36], ["Al", -7.31, -15.38, 2.18], ["Al", -8.9, -15.29, -0.1], ["Al", -10.53, -15.37, 4.38], ["Al", -8.1, -16.81, 4.39], ["Al", -6.52, -16.82, -0.07], ["Al", -11.34, -13.96, -0.1], ["Al", -8.18, -14.03, 4.39], ["Al", -7.31, -15.39, 6.72], ["Al", -7.25, -20.99, -2.35], ["Al", 2.33, -4.21, 2.28], ["Al", -7.26, -18.16, -2.41], ["Al", -9.75, -11.14, 2.21], ["Al", 6.39, -11.25, -4.52], ["Al", -10.56, -12.52, 4.45], ["Al", -9.03, -12.49, -0.14], ["Al", 0.78, -1.37, 0.02], ["Al", -5.68, -18.26, -4.55], ["Al", -7.24, -18.22, -6.82], ["Al", -9.62, -16.77, -2.37], ["Al", 4.76, -8.43, -6.82], ["Al", -9.71, -14.02, -2.32], ["Al", -7.29, -15.46, -6.79], ["Al", -4.07, -23.83, -0.05], ["Al", 3.97, -7.1, -4.49], ["Al", -11.38, -8.46, 0.03], ["Al", 8.01, -14.05, -0.01], ["Al", -8.17, -14.23, -4.49], ["W", -1.72, -19.68, 0.04], ["W", -2.46, -18.21, 2.17], ["W", -4.85, -11.21, -2.36], ["W", -4.87, -13.98, 2.09], ["W", -4.78, -11.23, 6.57], ["W", -4.87, -14.01, -6.79], ["W", -2.41, -15.41, -2.36], ["W", -2.46, -7.04, -2.22], ["W", -2.42, -9.85, 2.18], ["W", -0.04, -11.18, 6.72], ["W", -4.89, -5.63, 2.21], ["W", 2.44, -15.4, -2.46], ["W", 2.41, -18.15, 2.09], ["W", 0.01, -11.16, -2.42], ["W", 1.54, -8.35, -4.39], ["W", 2.44, -6.98, -2.23], ["W", 4.0, -9.69, 4.28], ["W", 0.11, -2.82, -2.12], ["W", -0.05, -5.71, 2.17], ["W", 7.3, -15.4, -2.36], ["W", 4.87, -11.14, -6.74], ["W", 4.05, -12.63, -4.75], ["W", 2.48, -9.98, -6.96], ["W", 4.92, -11.12, -2.29], ["W", -7.37, -18.24, 2.14], ["W", -9.66, -11.2, -2.44], ["W", -9.76, -13.88, 2.11], ["W", -11.53, -11.2, 0.11], ["W", -4.78, -19.69, -2.25], ["W", -8.21, -17.0, -4.71], ["W", -9.78, -14.12, -6.73], ["W", -7.23, -15.37, -2.22]]}, "run_times": ["relaxations with the learned potential PET-MAD, and not DFT, 4 runs (192 atoms): 21 to 52 s each on 4 vCPUs (Intel Xeon).", "PBEsol relaxation, in VASP, 4 runs (192 atoms): 365 to 1,607 s each on 32 vCPUs (AMD EPYC).", "r²SCAN single point with optical matrix elements, in VASP, 6 runs (192 atoms): 878 to 1,911 s each on 32 vCPUs (AMD EPYC, Intel Xeon).", "PBEsol single point with optical matrix elements, in VASP, 6 runs (192 atoms): 602 to 1,018 s each on 32 vCPUs (AMD EPYC, Intel Xeon).", "LDA single point with optical matrix elements, in VASP, 6 runs (192 atoms): 527 to 876 s each on 32 vCPUs (AMD EPYC, Intel Xeon)."]}